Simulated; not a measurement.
{"formula": "Sr2Ge3O8", "space_group": "C2/m", "property": "point defect", "of": {"defect": "Al on Ge's site", "site": ["Ge", "4h", 0, 0.2639, 0.5]}, "method": {"name": "r²SCAN supercell at one k-point, searched from several starting structures in PBEsol, relaxed in VASP, given its energies by single points in our DFT code, corrected for its size, and set against HSE06's band edges", "program": "VASP 6.6.1 for the supercells' structures, with our DFT code for their energies, our DFT code for the band edges and the permittivity, and pydefect 0.10.1 for the correction", "known_error": "Twenty-four acceptors' levels were 0.26 eV from measured ones on average, and mostly too deep, and localised holes were up to 0.8 eV too deep; formation energies were 0.5 eV off for Schottky and Frenkel pairs, nearly all in halides, and a like calculation of neutral oxygen vacancies was 0.8 eV off. All those tests but the oxygen vacancies' had VASP's energies for the supercells, and not our DFT code's. The cells weren't relaxed again in our DFT code, which would usually change the energies only slightly. A capture's relaxation and emission peak are more sensitive to that."}, "notes": ["Charges from +1 to −1 were calculated, in a supercell of 78 atoms whose images lie 9.9 Å apart. There, at one mean-value k-point, away from Γ, VASP relaxed eleven defect structures with PBEsol, and then, with r²SCAN, the best at each charge that the defect held. A relaxation stops, often at its first step in the second functional, once it is predicted to gain under 4 meV more in the first or 8 meV in the second, and that gain is counted. One that runs out of steps may have up to 50 meV left. The size correction (after Kumagai and Oba) uses a static permittivity of 8.1 to 15.4 by axis. Of two sites it is on the one that is lowest at a charge of −1, by 0.09 eV in PBEsol. Its other charges were started only there, and on another site its levels may differ.", "This Al has no valence electron left to give once the defect's charge is −1, so at +1 the further holes are on the host's atoms. Only the nearest neighbours are listed, so longer bonds may be left out. HSE06 often makes so wide a gap too narrow, by a few tenths of an eV or, in the widest, by over 2 eV, so levels may lie further from one edge or both than is given, and one just inside the true gap may be missed. The edges' error also passes into the formation energies of charged states, and of those with a shallow or localised carrier.", "The remaining notes are on the crystal's structure and ground state.", "The gap in r²SCAN is typically 20 to 30% too narrow, by our tests."], "caution": "Some of these results are doubtful; see the notes after them.", "structure": {"cell": {"a": 11.768, "b": 5.973, "c": 4.969, "beta": 109.83}, "sites": [["Sr", "4i", 0.2778, 0, 0.8312], ["Ge", "2a", 0, 0, 0], ["Ge", "4h", 0, 0.2639, 0.5], ["O", "4i", 0.0936, 0, 0.3969], ["O", "4i", 0.3983, 0, 0.5256], ["O", "8j", 0.0904, 0.218, 0.8828]], "relaxed_in": "r²SCAN", "starting_structure": "a calculated one from the Alexandria database"}, "values": {"host_band_gap_eV": 4.67, "stable_charges": [1, 0, -1], "transition_levels": [{"charges": "+1/0", "above_valence_band_eV": null, "below_conduction_band_eV": null}, {"charges": "0/-1", "above_valence_band_eV": 1.58, "below_conduction_band_eV": 3.09, "kind": "hole localised at the defect"}], "formation_energy_with_fermi_level_at_valence_band_top_eV": {"+1": null, "0": 1.78, "-1": 3.36}, "formation_energy_with_fermi_level_in_mid_gap_eV": 1.03, "growth_for_these_energies": {"favours_the_defect": "most", "chemical_potentials_from_elements_at_0_K_eV": {"Al": -6.86, "Ge": -3.29}, "in_equilibrium_with": ["the phases into which the crystal would decompose, in its place", "O₂ gas at 1000 K and 1 bar", "solid SrGeO₃ from the Materials Project", "solid SrGe₄O₉ from the Materials Project", "solid Sr₃Al₂Ge₄O₁₄ from our own calculations"]}, "unpaired_electrons": {"+1": null, "0": 1, "-1": 0}, "capture_of_a_carrier": {"charge_before": 0, "captures": "electron", "zero_phonon_line_eV": 3.09, "relaxation_energy_eV": 1.34, "mean_phonon_energy_meV": 63, "huang_rhys_factor": 21.3, "classical_barrier_to_nonradiative_capture_eV": 0.57, "emission_peak_if_radiative_eV": 1.75, "emission_width_at_300_K_eV": 0.74}}, "ground_state": {"method": "r²SCAN", "program": "our DFT code", "energy_above_hull_meV_per_atom": 51, "magnetic_order": "none"}, "notes_on_the_results": {"notes": ["Aligned by the mean electrostatic potential, HSE06's valence-band top lies 0.86 eV below r²SCAN's, and its conduction-band bottom 0.32 eV above r²SCAN's, whose gap is 3.49 eV with the supercell's settings. Unless it is said below, a deep level stays put while those edges move, so its depth changes by that edge's shift.", "The formation energies and levels are from single points in our DFT code with r²SCAN, at the same k-point, on the structures that VASP relaxed: the perfect cell's and the defect's at charges of +1, 0 and −1, and also as the trapped hole distorts it. The elements' energies are our DFT code's too, as the chemical potentials are. The structures, the spins, the orbitals that decide which states count and the relaxation that follows a capture are VASP's. So are r²SCAN's own gap and band edges above, and the energy by which the perfect crystal traps a carrier, which therefore compares only roughly with the energies here.", "The level (+1/0) isn't settled, since if the localised hole comes out too deep, it comes out too near the valence band. At the level (0/−1) the hole is localised on a pair of O that were 2.62 Å apart. Its energy is taken from the orbital that it empties, in the distorted cell with that orbital filled, since r²SCAN would spread it out, and moves with the valence-band top from r²SCAN to HSE06.", "At a charge of −1, it has 6 O at 1.86 to 2.13 Å, where Ge had 6 O at 1.86 to 2.08 Å. At a charge of +1, it has 6 O at 1.77 to 2.18 Å, where Ge had 6 O at 1.86 to 2.08 Å, and lies 0.3 Å off the site, and one O atom has moved 1.2 Å off its site, and two O have formed a bond of 1.51 Å. At a charge of 0 the defect has the localised hole. It is shared by two O, which close from 2.62 to 2.31 Å and hold 58% and 30% of its orbital.", "These energies put the crystal 51 meV per atom above its competing phases of other formulas, so it is taken as level with them, which narrows the chemical potentials' range or fixes them.", "At a charge of 0 the defect can capture an electron from the conduction-band bottom, which frees 3.09 eV. The atoms then move, by 2.6 amu^½ Å in mass-weighted distance, and give 1.34 eV to phonons, so the emission peaks at 1.75 eV. Of that relaxation, 0.38 eV is the correction for the cell's size, mostly for the ions' polarisation beyond it. The motion and its forces are only those within the cell. By the forces that set off that motion, the phonons' mean energy is 63 meV, and so the Huang–Rhys factor is 21. That makes the band 0.68 eV wide at half its height in the cold, and 0.74 eV at 300 K. The two states' parabolas cross 0.57 eV up, which is the classical barrier to capture without light. Any error in HSE06's gap passes into these energies. Stiff modes rule the phonons' mean energy, so the Huang–Rhys factor is a lower bound. In our tests in GaN, this method's emission peaks were 0.15 to 0.9 eV too low.", "By this method a hole also traps itself in the perfect crystal, by 0.87 eV, so no more than the rest of its depth binds it to the defect.", "O₂ is taken as no richer than at 1000 K and 1 bar, and all else is at 0 K. With the Fermi level less than 1.30 eV below the conduction-band bottom its energy is below zero, so it would form until it had pushed the Fermi level back. No growth is in equilibrium with so unstable a crystal. Its own atoms' chemical potentials are on average 0.05 eV higher than those that are used, and one element's may be many times that, which would shift the formation energies, but not the levels.", "With two or more holes, this defect may have a lower structure than the search found, since two O atoms can then bond, and not every pair was tried. So the values that this is likeliest to change aren't given, and the others are for the structures that were found."]}, "run_times": {"this_property": ["Our DFT code, r²SCAN single point (13 atoms, 60 k-points): 10 s on 4 vCPUs (Intel Xeon).", "Our DFT code, HSE06 single point with band energies (13 atoms, 32 k-points, bands at 2 k-points): 39 s on 16 vCPUs (Intel Xeon).", "Our DFT code, r²SCAN single point with band energies (13 atoms, 135 k-points, bands at 4 k-points): 15 s on 4 vCPUs (Intel Xeon).", "Our DFT code, r²SCAN DFPT Γ-point phonons, permittivity and Born charges with their ground state (13 atoms, 60 k-points, further k-points of its own for the field's response): 25 s on 16 vCPUs (AMD EPYC).", "pydefect, finite-size charge corrections, 20 runs: 2 to 3 s each on 4 vCPUs, summing to 45 s.", "Our DFT code, r²SCAN single point, 5 runs (78 atoms, 1 k-point): from 23 s (charged cell) to 48 s (spin-polarised) on 4 vCPUs (Intel Xeon), summing to 3.0 min.", "Our DFT code, r²SCAN single point with band energies (13 atoms, 135 k-points, bands at 16 k-points): 14 s on 4 vCPUs (Intel Xeon).", "Its runs, timed or not, include those on the perfect crystal, and any on an element, but not those behind its hull of competing phases."]}}